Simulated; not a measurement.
{"formula": "C6H16N2O7P2Zn", "space_group": "P-1", "property": "Bader charges", "method": {"name": "r²SCAN+rVV10, with Bader's analysis of the density", "program": "our DFT code", "known_error": "In our tests on over 100 crystals, our DFT code's and VASP's mean charges of an element differed by 0.01 e in the median, and by about 0.3 e at most, in perchlorates, where our DFT code's match a calculation with all the electrons."}, "notes": ["Sites are numbered by element in the order of the structure's list, and are given only where an element's atoms differ by 0.05 e or more.", "A Bader charge is not an oxidation state: in a salt it's usually smaller, and in an alloy it also counts how the atoms share the space.", "Our own script averages the atoms' charges, and gives any maximum of the density on a bond between two like atoms of a non-metal or metalloid to those atoms.", "The remaining notes are on the crystal's structure and ground state.", "The gap in r²SCAN+rVV10 is typically 20 to 30% too narrow, by our tests."], "structure": {"cell": {"a": 8.307, "b": 8.695, "c": 8.796, "alpha": 64.4, "beta": 86.28, "gamma": 79.35}, "sites": [["N", "2i", 0.1413, 0.4713, 0.4019], ["N", "2i", 0.3514, 0.9731, 0.0943], ["H", "2i", 0.0211, 0.2842, 0.389], ["H", "2i", 0.0772, 0.2471, 0.5962], ["H", "2i", 0.0928, 0.5633, 0.2815], ["H", "2i", 0.1099, 0.93, 0.1391], ["H", "2i", 0.163, 0.9202, 0.6303], ["H", "2i", 0.1924, 0.4671, 0.6334], ["H", "2i", 0.1947, 0.9851, 0.2864], ["H", "2i", 0.2273, 0.6556, 0.4566], ["H", "2i", 0.2658, 0.947, 0.8887], ["H", "2i", 0.2958, 0.2926, 0.3339], ["H", "2i", 0.3202, 0.1518, 0.8405], ["H", "2i", 0.3239, 0.8372, 0.5895], ["H", "2i", 0.3621, 0.3084, 0.5153], ["H", "2i", 0.3897, 0.8373, 0.1702], ["H", "2i", 0.444, 0.1928, 0.0715], ["H", "2i", 0.4737, 0.0132, 0.2722], ["Zn", "2i", 0.2562, 0.5726, 0.9252], ["C", "2i", 0.026, 0.3447, 0.4742], ["C", "2i", 0.143, 0.5642, 0.5107], ["C", "2i", 0.1832, 0.0161, 0.1525], ["C", "2i", 0.3091, 0.3809, 0.3885], ["C", "2i", 0.3554, 0.012, 0.9117], ["C", "2i", 0.4765, 0.0528, 0.1363], ["P", "2i", 0.0755, 0.2399, 0.0468], ["P", "2i", 0.4467, 0.5251, 0.256], ["O", "2i", 0.0276, 0.2807, 0.8689], ["O", "2i", 0.0719, 0.7643, 0.8363], ["O", "2i", 0.1909, 0.3527, 0.0584], ["O", "2i", 0.2503, 0.9485, 0.5489], ["O", "2i", 0.3723, 0.6184, 0.0782], ["O", "2i", 0.3952, 0.6033, 0.7323], ["O", "2i", 0.4645, 0.6584, 0.3182]], "relaxed_in": "r²SCAN+rVV10", "starting_structure": "a measured one from the Crystallography Open Database"}, "values": {"mean_charges_e": {"N": -1.1, "H": 0.22, "Zn": 1.4, "C": 0.05, "P": 3.69, "O": -1.49}, "charges_of_unlike_sites_e": {"H1": 0.11, "H2": 0.08, "H3": 0.53, "H4": 0.1, "H5": 0.6, "H6": 0.09, "H7": 0.12, "H8": 0.12, "H9": 0.1, "H10": 0.11, "H11": 0.08, "H12": 0.61, "H13": 0.11, "H14": 0.54, "H15": 0.12, "H16": 0.08, "C1": 0.26, "C2": 0.26, "C3": -0.38, "C4": -0.36, "C5": 0.28, "C6": 0.26, "O1": -1.55, "O2": -1.52, "O3": -1.53, "O4": -1.23, "O5": -1.53, "O6": -1.51, "O7": -1.53}, "mean_basin_volumes_Å3": {"N": 8.6, "H": 4.7, "Zn": 10.7, "C": 8.4, "P": 3.4, "O": 17.1}}, "ground_state": {"method": "r²SCAN+rVV10", "program": "our DFT code", "energy_above_hull_meV_per_atom": 131, "magnetic_order": "none"}, "run_times": {"this_property": ["Our DFT code, r²SCAN+rVV10 single point with Bader charges (68 atoms, 80 k-points): 42 s on 16 vCPUs (AMD EPYC)."]}}